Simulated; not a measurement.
{"material": "La₅Si₃ on β-Ga₂O₃(100)", "family": "contacts to zinc oxide and gallium oxide", "design": {"semiconductor": "beta-Ga2O3", "face": "(100)", "contact": "La5Si3"}, "name": "La₅Si₃ on β-Ga₂O₃(100)", "semiconductor": "beta-Ga2O3", "semiconductor_face": "(100)", "contact": "La5Si3", "contact_structure": "relaxed from COD 1531377", "contact_space_group": "I4/mcm", "spin": "none, so any magnetic order is left out", "terminating_element": null, "segregated_element": null, "method": "Periodic cells of alternating semiconductor and contact, each with two interfaces and its own orientation of the contact, which takes the strain. The learned potential PET-MAD chose each cell's endings and arrangement. The DFT code then relaxed all but the semiconductor's middle in r²SCAN (PAW, 480 eV). A barrier joins r²SCAN's Fermi level to the bulk's HSE06 band edges through the electrostatic potential in that middle. It and the interface energy are means of the cell's two interfaces. The interface energy is against the bulk semiconductor and the strained contact, whose strain energy is the learned potential's, at the chemical potentials given, which are in the middle of any range that is left free, and against the pure element for any added atoms. That with no reservoir has each cell at the potentials that favour it least, of those that the two crystals allow. A relaxation has settled once its forces are under 0.12 eV/Å and the next step promises under 0.03 eV, or once they are under 0.35 eV/Å and two steps have gained under 0.03 eV.", "check_against_measurements": {"summary": "This method failed its comparison with measurements on such contacts. Against published electron barriers of 28 contacts on ZnO and β-Ga₂O₃, it was 0.57 eV off (root mean square), and 0.28 eV too low on average. The difference between two contacts was 0.75 eV off, which is worse than the 0.25 eV of predicting none, as it makes barriers vary with the metal far more than measured ones do. Compounds and interface energies are unchecked. That comparison came before the search was made to favour stoichiometric faces, and a rerun of most of its cases was still worse than predicting none. The calculated gaps of ZnO and β-Ga₂O₃ are only 2.50 and 4.19 eV, against a measured 3.35 (as quoted in Allen's thesis, University of Canterbury, 2008) and 4.88 (as quoted by Mock et al., Physical Review B 96, 245205, 2017), so hole barriers are probably too low. So these values are this method's, and aren't known to be a real contact's.", "properties": {}}, "notes": ["every interface is clean and at 0 K; the search lets the outer 3 to 4 Å of each crystal mix, which for a reactive metal can take up most or all of the contact, as that may be only 11 Å thick", "the search is short and can miss the lowest arrangement, and the barriers have no image lowering or band bending", "the k-mesh is shifted to leave out the zone's centre, so states at a band's very edge aren't sampled; a negative barrier means that the Fermi level lies in the band, and its size is rough", "in choosing the cells, any more or less O than a stoichiometric face has was priced at whichever end of the semiconductor's range of chemical potentials favours it least"], "caution": "Some of these results are doubtful; see the notes after them.", "electron_barrier_eV": 0.08, "hole_barrier_eV": 4.11, "hse06_band_gap_eV": 4.19, "interface_energy_J_per_m2": -3.45, "interface_energy_with_no_reservoir_J_per_m2": -2.14, "values_are": "means over the cells", "cells_without_a_result": 0, "barrier_standard_error_eV": 0.27, "barrier_standard_error_is": "from the 0.27 eV by which such a contact's cells usually scatter", "chemical_potentials_against_the_elements_eV": {"Ga": -2.61, "O": -1.74, "La": -0.54, "Si": -0.9}, "cells": [{"contact_face": "(001)", "contact_strains_percent": [6.6, 1.9], "area_angstrom2": 70.6, "formula": "Ga68La32O107Si16", "electron_barrier_eV": 0.08, "hole_barrier_eV": 4.11, "interface_energy_J_per_m2": -3.45, "k_mesh": [4, 4, 1], "largest_force_eV_per_angstrom": 0.153, "relaxation_settled": false, "thickest_mixed_layer_angstrom": 3.9, "contact_atoms": 48, "contact_atoms_over_3.6_angstrom_from_the_semiconductors": 26, "structure_from_the_learned_potential": {"lattice_angstrom": [[6.077, 5.808, 0.0], [-6.077, 5.808, 0.0], [0.267, 3.975, 47.33]], "species": ["Si", "Si", "La", "Si", "Si", "La", "Ga", "O", "La", "La", "O", "O", "La", "O", "La", "O", "O", "La", "Ga", "O", "O", "O", "O", "O", "O", "O", "O", "Ga", "Ga", "Ga", "Ga", "Ga", "Ga", "Ga", "O", "O", "O", "O", "O", "O", "O", "O", "Ga", "Ga", "Ga", "Ga", "O", "Ga", "Ga", "Ga", "Ga", "O", "O", "O", "O", "O", "O", "O", "O", "O", "O", "O", "O", "O", "O", "O", "Ga", "Ga", "Ga", "Ga", "Ga", "Ga", "Ga", "Ga", "O", "O", "O", "O", "O", "O", "O", "O", "Ga", "Ga", "Ga", "Ga", "Ga", "Ga", "Ga", "Ga", "O", "O", "O", "O", "O", "O", "O", "O", "O", "O", "O", "O", "O", "O", "O", "O", "Ga", "Ga", "Ga", "Ga", "Ga", "Ga", "Ga", "Ga", "O", "O", "O", "O", "O", "O", "O", "O", "Ga", "Ga", "Ga", "Ga", "Ga", "Ga", "Ga", "Ga", "O", "O", "O", "O", "O", "O", "O", "O", "O", "O", "O", "O", "O", "O", "O", "O", "Ga", "Ga", "Ga", "Ga", "Ga", "Ga", "Ga", "Ga", "O", "O", "O", "O", "O", "O", "O", "O", "Ga", "Ga", "Ga", "Ga", "Ga", "Ga", "Ga", "O", "O", "O", "O", "O", "O", "Ga", "La", "La", "La", "O", "Ga", "O", "La", "O", "O", "O", "O", "O", "La", "La", "Ga", "Ga", "La", "Si", "Si", "Si", "Si", "La", "La", "La", "La", "Si", "Si", "La", "La", "La", "La", "La", "La", "Si", "Si", "Si", "Si", "La", "La", "La", "La", "Si", "Si", "La", "La", "La", "La"], "cartesian_positions_angstrom": [[-3.541, 8.033, -17.208], [0.089, 2.125, -17.383], [4.203, 5.448, -16.999], [1.195, 9.174, -16.753], [1.017, 6.67, -16.779], [-1.583, 4.524, -16.063], [2.63, 7.735, -15.283], [4.293, 4.556, -15.03], [-1.327, 8.195, -14.836], [1.194, 2.253, -14.224], [-0.162, 4.004, -14.223], [-2.279, 5.888, -14.132], [-4.331, 4.469, -13.545], [0.188, 0.271, -13.549], [4.057, 5.558, -13.089], [3.058, 3.146, -13.02], [0.048, 8.643, -12.966], [-0.204, 5.773, -12.87], [-2.972, 8.601, -11.143], [1.22, 4.413, -11.215], [-1.472, 7.25, -11.114], [1.46, 1.674, -11.151], [1.615, 7.344, -11.114], [-4.418, 4.235, -11.093], [-1.536, 4.207, -11.086], [-1.527, 1.576, -11.068], [-1.495, 10.109, -11.027], [0.02, 8.694, -11.036], [-0.014, 2.917, -10.739], [3.058, 8.637, -10.696], [-4.551, 5.88, -10.125], [1.504, 5.818, -9.992], [-1.549, 5.768, -9.942], [4.579, 5.81, -9.908], [3.022, 2.903, -9.138], [0.034, 8.696, -9.08], [0.069, 0.088, -9.034], [-3.092, 5.851, -9.03], [3.017, 5.874, -9.001], [-0.011, 5.846, -8.984], [-0.013, 2.908, -8.888], [-3.017, 2.896, -8.856], [-1.525, 8.707, -8.033], [1.586, 2.91, -7.92], [1.47, 8.728, -7.875], [-1.506, 2.925, -7.764], [4.569, 4.521, -7.167], [0.014, 11.539, -7.039], [-3.054, 5.768, -7.035], [3.04, 5.719, -7.026], [0.006, 5.759, -7.025], [1.533, 4.519, -7.059], [-4.564, 4.528, -7.028], [-1.527, 4.57, -7.022], [-1.531, 7.174, -6.978], [-4.539, 7.155, -6.932], [1.506, 7.144, -6.923], [4.569, 7.115, -6.911], [-3.034, 5.962, -5.084], [-0.0, 0.143, -5.092], [-0.004, 5.96, -5.086], [3.042, 5.949, -5.092], [-3.038, 8.578, -4.931], [0.0, 2.77, -4.931], [0.0, 8.578, -4.931], [3.038, 8.578, -4.931], [-1.519, 7.369, -4.864], [1.519, 1.561, -4.864], [1.519, 7.369, -4.864], [-1.519, 1.561, -4.864], [-3.038, 4.38, -4.054], [0.0, 10.188, -4.054], [0.0, 4.38, -4.054], [3.038, 4.38, -4.054], [-1.519, 4.423, -3.02], [-4.557, 4.423, -3.02], [1.519, 4.423, -3.02], [4.557, 4.423, -3.02], [-1.519, 7.234, -2.931], [-4.557, 7.234, -2.931], [1.519, 7.234, -2.931], [4.557, 7.234, -2.931], [0.0, 7.276, -1.897], [-3.038, 7.276, -1.897], [3.038, 7.276, -1.897], [0.0, 1.469, -1.897], [-1.519, 4.288, -1.087], [1.519, 10.096, -1.087], [1.519, 4.288, -1.087], [-1.519, 10.096, -1.087], [0.0, 3.079, -1.02], [-3.038, 3.079, -1.02], [3.038, 3.079, -1.02], [0.0, 8.886, -1.02], [0.0, 5.69, -0.913], [-3.038, 5.69, -0.913], [3.038, 5.69, -0.913], [0.0, 11.498, -0.913], [-1.519, 4.504, 0.913], [-4.557, 4.504, 0.913], [1.519, 4.504, 0.913], [4.557, 4.504, 0.913], [-1.519, 7.116, 1.02], [-4.557, 7.116, 1.02], [1.519, 7.116, 1.02], [4.557, 7.116, 1.02], [0.0, 5.907, 1.087], [-3.038, 5.907, 1.087], [3.038, 5.907, 1.087], [0.0, 0.099, 1.087], [-1.519, 2.918, 1.897], [1.519, 8.726, 1.897], [1.519, 2.918, 1.897], [-1.519, 8.726, 1.897], [0.0, 2.961, 2.931], [-3.038, 2.961, 2.931], [3.038, 2.961, 2.931], [0.0, 8.769, 2.931], [0.0, 5.772, 3.02], [-3.038, 5.772, 3.02], [3.038, 5.772, 3.02], [0.0, 11.58, 3.02], [1.519, 5.814, 4.054], [-1.519, 5.814, 4.054], [4.557, 5.814, 4.054], [-4.557, 5.814, 4.054], [0.0, 2.826, 4.864], [3.038, 8.634, 4.864], [-3.038, 8.634, 4.864], [0.0, 8.634, 4.864], [1.519, 1.616, 4.931], [-1.519, 1.616, 4.931], [-1.519, 7.424, 4.931], [1.519, 7.424, 4.931], [1.486, 4.241, 5.083], [-1.511, 4.237, 5.094], [-1.518, 10.042, 5.082], [1.514, 10.044, 5.084], [3.004, 3.03, 6.848], [0.018, 8.866, 6.904], [-3.058, 3.036, 6.904], [-0.025, 3.024, 6.949], [-3.049, 5.622, 6.985], [3.062, 5.636, 6.982], [0.001, 11.467, 7.022], [0.006, 5.601, 7.14], [1.561, 4.418, 7.045], [4.592, 4.44, 7.06], [-1.522, 4.404, 7.074], [-4.548, 4.424, 7.091], [-3.253, 7.237, 7.76], [2.917, 7.239, 7.801], [-0.179, 7.282, 7.836], [-0.148, 1.436, 7.889], [-1.742, 7.44, 8.798], [1.398, 7.282, 8.868], [4.382, 7.335, 8.951], [1.852, 4.123, 8.993], [1.34, 1.434, 9.006], [-1.31, 10.128, 9.058], [-1.457, 4.303, 9.094], [-4.33, 4.464, 9.103], [0.256, 4.209, 9.833], [-2.632, 9.108, 9.852], [-2.842, 5.248, 10.087], [0.219, 10.084, 10.11], [-1.992, 2.383, 10.584], [1.312, 7.056, 10.706], [1.056, 1.33, 10.989], [0.425, 5.528, 11.085], [-0.218, 2.791, 11.101], [0.48, 8.616, 11.225], [-0.01, 11.432, 11.412], [-2.768, 3.859, 11.461], [3.008, 6.956, 11.487], [-2.76, 7.469, 11.658], [-1.068, 4.982, 12.81], [4.305, 5.6, 13.227], [1.589, 9.048, 13.298], [0.21, 6.906, 13.629], [-1.451, 7.83, 13.843], [-0.581, 9.502, 14.19], [1.537, 2.258, 14.273], [2.92, 7.556, 14.499], [0.022, 3.936, 14.58], [-2.756, 4.783, 14.624], [2.889, 4.193, 14.654], [-0.445, 1.015, 14.708], [1.447, 5.87, 15.349], [-1.818, 3.044, 15.923], [-2.425, 6.24, 15.965], [-0.328, 0.364, 16.512], [-1.617, 9.176, 16.559], [-4.366, 7.323, 17.346], [-4.605, 4.736, 17.359], [-0.46, 6.176, 17.58], [3.444, 6.127, 17.75], [1.35, 4.078, 19.055], [1.468, 8.077, 19.036], [5.712, 6.085, 19.584], [-2.617, 5.998, 19.412], [-1.459, 3.212, 20.723], [-1.527, 8.972, 20.613], [3.434, 6.128, 21.871], [-0.462, 6.086, 21.923], [1.556, 2.326, 22.072], [1.603, 9.874, 22.077], [-1.477, 9.021, 23.8], [-1.48, 3.185, 23.952], [-2.769, 6.104, 23.858], [1.538, 4.778, 23.978], [-0.217, 0.292, 23.751], [1.52, 7.428, 23.984], [1.512, 10.052, 25.691], [1.56, 2.174, 25.707], [-0.511, 6.08, 25.979], [3.636, 6.094, 25.89], [-1.509, 9.011, 27.16], [-1.51, 3.185, 27.158], [-2.49, 6.203, 28.564], [5.423, 6.087, 28.561], [1.488, 8.348, 28.371], [1.718, 3.856, 28.501]]}, "structure_relaxed_in_r2scan": {"lattice_angstrom": [[6.077, 5.808, 0.0], [-6.077, 5.808, 0.0], [0.22, 4.163, 48.354]], "species": ["Si", "Si", "La", "Si", "Si", "La", "Ga", "O", "La", "La", "O", "O", "La", "O", "La", "O", "O", "La", "Ga", "O", "O", "O", "O", "O", "O", "O", "O", "Ga", "Ga", "Ga", "Ga", "Ga", "Ga", "Ga", "O", "O", "O", "O", "O", "O", "O", "O", "Ga", "Ga", "Ga", "Ga", "O", "Ga", "Ga", "Ga", "Ga", "O", "O", "O", "O", "O", "O", "O", "O", "O", "O", "O", "O", "O", "O", "O", "Ga", "Ga", "Ga", "Ga", "Ga", "Ga", "Ga", "Ga", "O", "O", "O", "O", "O", "O", "O", "O", "Ga", "Ga", "Ga", "Ga", "Ga", "Ga", "Ga", "Ga", "O", "O", "O", "O", "O", "O", "O", "O", "O", "O", "O", "O", "O", "O", "O", "O", "Ga", "Ga", "Ga", "Ga", "Ga", "Ga", "Ga", "Ga", "O", "O", "O", "O", "O", "O", "O", "O", "Ga", "Ga", "Ga", "Ga", "Ga", "Ga", "Ga", "Ga", "O", "O", "O", "O", "O", "O", "O", "O", "O", "O", "O", "O", "O", "O", "O", "O", "Ga", "Ga", "Ga", "Ga", "Ga", "Ga", "Ga", "Ga", "O", "O", "O", "O", "O", "O", "O", "O", "Ga", "Ga", "Ga", "Ga", "Ga", "Ga", "Ga", "O", "O", "O", "O", "O", "O", "Ga", "La", "La", "La", "O", "Ga", "O", "La", "O", "O", "O", "O", "O", "La", "La", "Ga", "Ga", "La", "Si", "Si", "Si", "Si", "La", "La", "La", "La", "Si", "Si", "La", "La", "La", "La", "La", "La", "Si", "Si", "Si", "Si", "La", "La", "La", "La", "Si", "Si", "La", "La", "La", "La"], "cartesian_positions_angstrom": [[-3.351, 8.134, -17.57], [0.283, 2.21, -17.586], [4.352, 5.556, -17.054], [1.37, 9.214, -16.925], [1.228, 6.745, -17.02], [-1.34, 4.518, -16.01], [2.704, 7.735, -15.33], [4.421, 4.574, -15.155], [-1.028, 8.229, -14.942], [1.48, 2.257, -14.478], [0.046, 3.996, -14.269], [-1.958, 5.975, -14.284], [-4.063, 4.407, -13.328], [0.542, 0.308, -13.73], [4.515, 5.462, -13.104], [3.123, 3.166, -13.109], [0.018, 8.869, -12.99], [-0.017, 5.761, -12.813], [-3.05, 8.725, -11.195], [1.5, 4.276, -11.051], [-1.536, 7.377, -11.097], [1.502, 1.702, -11.054], [1.295, 7.167, -11.096], [-4.94, 4.536, -11.124], [-1.118, 4.463, -11.148], [-1.304, 1.459, -11.01], [-1.607, 10.082, -10.946], [-0.033, 8.749, -11.002], [0.05, 2.931, -10.689], [3.086, 8.421, -11.096], [-4.598, 5.947, -10.039], [1.494, 5.752, -9.914], [-1.514, 5.888, -9.966], [4.602, 5.776, -9.855], [3.021, 2.881, -8.967], [-0.004, 8.715, -9.0], [0.042, 0.115, -8.886], [-3.065, 5.808, -9.025], [3.028, 5.874, -8.943], [-0.024, 5.846, -8.896], [0.002, 2.93, -8.825], [-3.018, 2.855, -9.018], [-1.529, 8.717, -7.946], [1.576, 2.915, -7.841], [1.531, 8.714, -7.962], [-1.575, 2.909, -7.854], [4.56, 4.516, -7.018], [0.024, 11.503, -7.004], [-3.045, 5.734, -7.048], [3.035, 5.742, -7.01], [-0.014, 5.727, -7.002], [1.527, 4.524, -6.948], [-4.536, 4.487, -6.996], [-1.549, 4.514, -6.96], [-1.529, 7.154, -6.888], [-4.538, 7.134, -6.856], [1.51, 7.158, -6.882], [4.548, 7.134, -6.857], [-3.035, 5.964, -5.04], [0.002, 0.151, -5.046], [0.0, 5.966, -5.038], [3.042, 5.963, -5.036], [-3.038, 8.578, -4.931], [0.0, 2.77, -4.931], [0.0, 8.578, -4.931], [3.038, 8.578, -4.931], [-1.519, 7.369, -4.864], [1.519, 1.561, -4.864], [1.519, 7.369, -4.864], [-1.519, 1.561, -4.864], [-3.038, 4.38, -4.054], [0.0, 10.188, -4.054], [0.0, 4.38, -4.054], [3.038, 4.38, -4.054], [-1.519, 4.423, -3.02], [-4.557, 4.423, -3.02], [1.519, 4.423, -3.02], [4.557, 4.423, -3.02], [-1.519, 7.234, -2.931], [-4.557, 7.234, -2.931], [1.519, 7.234, -2.931], [4.557, 7.234, -2.931], [0.0, 7.276, -1.897], [-3.038, 7.276, -1.897], [3.038, 7.276, -1.897], [0.0, 1.469, -1.897], [-1.519, 4.288, -1.087], [1.519, 10.096, -1.087], [1.519, 4.288, -1.087], [-1.519, 10.096, -1.087], [0.0, 3.079, -1.02], [-3.038, 3.079, -1.02], [3.038, 3.079, -1.02], [0.0, 8.886, -1.02], [0.0, 5.69, -0.913], [-3.038, 5.69, -0.913], [3.038, 5.69, -0.913], [0.0, 11.498, -0.913], [-1.519, 4.504, 0.913], [-4.557, 4.504, 0.913], [1.519, 4.504, 0.913], [4.557, 4.504, 0.913], [-1.519, 7.116, 1.02], [-4.557, 7.116, 1.02], [1.519, 7.116, 1.02], [4.557, 7.116, 1.02], [0.0, 5.907, 1.087], [-3.038, 5.907, 1.087], [3.038, 5.907, 1.087], [0.0, 0.099, 1.087], [-1.519, 2.918, 1.897], [1.519, 8.726, 1.897], [1.519, 2.918, 1.897], [-1.519, 8.726, 1.897], [0.0, 2.961, 2.931], [-3.038, 2.961, 2.931], [3.038, 2.961, 2.931], [0.0, 8.769, 2.931], [0.0, 5.772, 3.02], [-3.038, 5.772, 3.02], [3.038, 5.772, 3.02], [0.0, 11.58, 3.02], [1.519, 5.814, 4.054], [-1.519, 5.814, 4.054], [4.557, 5.814, 4.054], [-4.557, 5.814, 4.054], [0.0, 2.826, 4.864], [3.038, 8.634, 4.864], [-3.038, 8.634, 4.864], [0.0, 8.634, 4.864], [1.519, 1.616, 4.931], [-1.519, 1.616, 4.931], [-1.519, 7.424, 4.931], [1.519, 7.424, 4.931], [1.498, 4.23, 5.044], [-1.515, 4.228, 5.052], [-1.52, 10.032, 5.045], [1.509, 10.031, 5.039], [3.004, 3.027, 6.821], [0.024, 8.863, 6.868], [-3.06, 3.031, 6.86], [-0.025, 3.024, 6.888], [-3.048, 5.63, 6.914], [3.073, 5.633, 6.931], [-0.012, 11.464, 6.98], [0.015, 5.632, 6.989], [1.56, 4.426, 7.043], [4.59, 4.428, 7.071], [-1.514, 4.423, 7.062], [-4.547, 4.432, 7.097], [-3.24, 7.224, 7.76], [2.928, 7.234, 7.773], [-0.177, 7.266, 7.811], [-0.133, 1.436, 7.871], [-1.725, 7.42, 8.772], [1.406, 7.244, 8.813], [4.387, 7.348, 8.91], [1.826, 4.139, 8.962], [1.356, 1.442, 8.937], [-1.321, 10.131, 9.032], [-1.419, 4.373, 9.008], [-4.354, 4.458, 9.053], [0.235, 4.172, 9.838], [-2.654, 9.129, 9.861], [-2.831, 5.193, 10.082], [0.212, 10.076, 10.113], [-1.969, 2.25, 10.62], [1.3, 7.013, 10.658], [1.101, 1.288, 11.04], [0.398, 5.509, 11.056], [-0.203, 2.73, 11.04], [0.467, 8.571, 11.163], [-0.043, 11.444, 11.362], [-2.708, 3.784, 11.367], [2.975, 6.886, 11.494], [-2.671, 7.406, 11.657], [-0.999, 4.909, 12.906], [4.436, 5.623, 13.476], [1.7, 8.826, 13.282], [0.263, 6.797, 13.788], [-1.327, 7.791, 14.07], [-0.405, 9.486, 14.324], [1.727, 2.261, 14.515], [3.018, 7.282, 14.555], [0.13, 3.92, 14.699], [-2.724, 4.274, 14.268], [3.02, 4.252, 14.822], [-0.242, 1.02, 14.94], [1.462, 5.801, 15.607], [-1.802, 3.021, 15.912], [-2.484, 6.355, 16.795], [0.074, 0.562, 16.818], [-1.382, 9.335, 16.701], [-4.262, 7.976, 17.734], [-4.277, 4.755, 17.585], [-0.316, 6.541, 17.999], [3.724, 6.276, 17.892], [1.744, 4.49, 19.544], [1.76, 8.24, 19.39], [5.824, 6.404, 19.857], [-2.422, 6.354, 19.932], [-1.373, 3.449, 21.396], [-1.434, 9.304, 21.277], [3.735, 6.407, 22.586], [-0.422, 6.328, 22.559], [1.635, 2.484, 22.734], [1.706, 10.232, 22.707], [-1.333, 9.252, 24.457], [-1.355, 3.44, 24.713], [-2.65, 6.361, 24.659], [1.642, 5.08, 24.586], [-0.079, 0.546, 24.651], [1.637, 7.66, 24.59], [1.667, 10.242, 26.435], [1.679, 2.525, 26.458], [-0.349, 6.354, 26.697], [3.657, 6.32, 26.659], [-1.41, 9.262, 27.893], [-1.356, 3.48, 27.975], [-2.388, 6.483, 29.448], [5.591, 6.399, 29.365], [1.558, 8.688, 29.248], [1.87, 4.052, 29.424]]}}], "notes_on_the_results": {"notes": ["in cell 1 one or more of the contact's atoms have at least four O neighbours, as in their oxide, which the mixed layer's thickness can miss; the barrier is that of this reacted interface", "the relaxation of cell 1 stopped before it had settled, so those values aren't a fully relaxed interface's", "at electron barriers under 0.31 eV the Fermi level is inside r²SCAN's own conduction band, whose electrons may hold the barrier up", "in its cell the two crystals have mixed, so the interface isn't abrupt: the barrier there is that of the mixed layer found, and not of the contact's own crystal and face, and the interface energy includes the heat of that reaction, as far as this thin cell and short search let it go", "the search could add or remove atoms at the chemical potentials given, as if from a reservoir, and the interface energy includes what that gained; had the two crystals been their only source, with pure elements left over, the same cells would give −2.14 J/m², or less if those elements reacted in turn", "the valence edge is the highest level on the k-mesh, without spin–orbit coupling, so the gap and the hole barrier may be a little over this method's converged values"]}, "run_times": ["structure search with the learned potential PET-MAD (223 atoms): 1,016 s on 16 vCPUs (AMD EPYC).", "r²SCAN relaxation (223 atoms): 1,309 s on 16 vCPUs (AMD EPYC).", "r²SCAN single point (223 atoms): 728 s on 60 vCPUs (AMD EPYC)."]}